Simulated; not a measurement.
{"formula": "CsCa(N3)3·H2O", "space_group": "P-1", "property": "point defect", "of": {"defect": "H vacancy", "site": ["H", "2i", 0.026, 0.5419, 0.3113]}, "method": {"name": "HSE06 supercell at one k-point, with the atoms held where r²SCAN left them after a search in PBEsol, and corrected for its size", "program": "VASP 6.6.1, with our DFT code for the band gap and the permittivities, and pydefect 0.10.1 for the correction", "known_error": "This sort of defect wasn't checked systematically, but donors' levels deeper than 0.1 eV were 0.3 eV from measured ones on average, and anion vacancies' 0.5 eV; it binds localised holes less deeply than our study in r²SCAN, by up to 2 eV in the widest gaps."}, "notes": ["Only the nearest neighbours are listed, so longer bonds may be left out.", "The remaining notes are on the crystal's structure and ground state.", "r²SCAN makes azides too stable beside N₂. So an azide can seem stable though the real one would release energy by giving off N₂.", "The gap in r²SCAN is typically 20 to 30% too narrow, by our tests."], "caution": "Some of these results are doubtful; see the notes after them.", "values": {"host_band_gap_eV": 5.41, "stable_charges": [1, -1], "further_charges_may_be_stable": true, "transition_levels": [{"charges": "+1/-1", "above_valence_band_eV": 1.36, "below_conduction_band_eV": 4.05}]}, "structure": {"cell": {"a": 6.835, "b": 7.569, "c": 8.793, "alpha": 71.24, "beta": 82.72, "gamma": 80.39}, "sites": [["Cs", "2i", 0.2424, 0.1806, 0.0956], ["Ca", "2i", 0.3097, 0.1871, 0.6], ["O", "2i", 0.1075, 0.4019, 0.7208], ["N", "2i", 0.0408, 0.8172, 0.4472], ["N", "2i", 0.1852, 0.8664, 0.4661], ["N", "2i", 0.2297, 0.6192, 0.893], ["N", "2i", 0.2559, 0.7743, 0.8705], ["N", "2i", 0.2799, 0.9313, 0.8504], ["N", "2i", 0.3077, 0.436, 0.3387], ["N", "2i", 0.3326, 0.9187, 0.4826], ["N", "2i", 0.3905, 0.5704, 0.2908], ["N", "2i", 0.4709, 0.7044, 0.2421], ["H", "2i", 0.026, 0.5419, 0.3113], ["H", "2i", 0.1565, 0.4909, 0.7612]], "relaxed_in": "r²SCAN", "starting_structure": "a measured one from the Crystallography Open Database"}, "ground_state": {"method": "r²SCAN", "program": "our DFT code", "energy_above_hull_meV_per_atom": 206, "magnetic_order": "none"}, "notes_on_the_results": {"notes": ["Charges from +3 to −1 were calculated, in a supercell of 84 atoms whose images lie 10.4 Å apart. There, at one mean-value k-point, away from Γ, VASP relaxed about 22 defect structures with PBEsol, and then, with r²SCAN, the best at each charge that the defect held. A relaxation stops, often at its first step in the second functional, once it is predicted to gain under 4 meV more in the first or 8 meV in the second, and that gain is counted. One that runs out of steps may have up to 50 meV left. The size correction (after Kumagai and Oba) uses a static permittivity of 4.9 to 8.2 by axis. Of two sites it is on the one that is lowest at a charge of +1, by 0.81 eV in PBEsol. Its other charges were started only there, and on another site its levels may differ.", "VASP then ran HSE06 on five of the defect's structures and on the perfect cell, with the atoms held. Those are the states that were stable in r²SCAN or might become so, and the hybrid hasn't tested any other charge. The valence-band top is the perfect cell's highest level, moved by r²SCAN's step from its k-point to the true top, and the gap of 5.4 eV is HSE06's by our DFT code.", "As the Fermi level rises through the gap, the defect's charge goes from +1 to −1. (+1/−1) lies 1.36 eV above the valence-band top and 4.05 eV below the conduction-band bottom. It takes more than one electron at once, but there the charge 0 lies 0.09 eV higher, so near that a negative U isn't shown.", "Counting from the valence-band top, the study from r²SCAN's energies, in the same gap, has (0/−1) at 2.38 eV. That study's energy at a charge of 0 isn't plain r²SCAN's, whose self-interaction tends to spread a carrier. The trapped hole's energy is taken from its orbital, as calculated in the same structure without that carrier.", "At a charge of +1, one N atom nearby moves 1.0 Å towards the site, and then has 1 N at 1.24 Å and 1 O at 1.43 Å, while 2 other N atoms move 0.6 to 0.8 Å towards the site. At a charge of −1, its nearest O (at first 0.98 Å away) moves about 0.25 Å outwards.", "At a charge of +1, HSE06 leaves a force of 0.7 eV/Å, net of any in the perfect cell, on an atom, so that state might gain up to some tenths of an eV by relaxing. With self-interaction taken out, the study in r²SCAN traps a hole 2.38 eV from the valence-band top, at a charge of 0. Methods can differ by half an eV or more on such a carrier, even on one structure.", "No starting structure put a second hole into the first one's distortion, so a state with two may lie lower than any here, which would deepen its level or add one.", "HSE06 often makes so wide a gap too narrow, by a few tenths of an eV or, in the widest, by over 2 eV, so levels may lie further from one edge or both than is given, and one just inside the true gap may be missed.", "At positive charges the search also started with the atom that has lost its H bonded to a neighbouring one. The sites were compared without such starts, which only the reported one had. Where that left a charge with several likely forms, r²SCAN relaxed each, and chose among them. At +1 and −1 the hybrid was also run on a form or spin that lay a little higher, and took the lower by its own energies. A lower form that none of the starts leads to isn't ruled out."]}, "run_times": {"this_property": ["Our DFT code, r²SCAN single point (28 atoms, 24 k-points): 19 s on 4 vCPUs (AMD EPYC).", "Our DFT code, HSE06 single point with band energies (28 atoms, 18 k-points, bands at 2 k-points): 2.5 min on 16 vCPUs (AMD EPYC).", "Our DFT code, r²SCAN single point with band energies (28 atoms, 48 k-points, bands at 4 k-points): 9 s on 16 vCPUs (AMD EPYC).", "Our DFT code, r²SCAN DFPT Γ-point phonons, permittivity and Born charges with their ground state (28 atoms, 24 k-points, further k-points of its own for the field's response): 71 s on 16 vCPUs (AMD EPYC).", "pydefect, finite-size charge corrections, 39 runs: 2 to 8 s each on 4 vCPUs, summing to 2.7 min.", "Its runs, timed or not, include those on the perfect crystal, and the semilocal search for the defect's structures."]}}